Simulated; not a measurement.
{"formula": "La2ZnPtO6", "space_group": "P2_1/c", "property": "phonon spectrum", "method": {"name": "harmonic phonons by finite displacements in r²SCAN", "program": "The DFT code for the forces and phonopy 4.13 for the interpolation, with our own scripts for the force constants and sums", "known_error": "In our tests of r²SCAN on insulators without moments, the highest optical frequency at Γ, without any longitudinal shift, was typically 1.3% from the measured one (91 crystals) and the entropy at 298 K 1.2% (62), with nine in ten within about 6 and 4%, but one soft polar mode was 30% too low."}, "notes": ["The force constants are from frozen waves at 8 distinct wavevectors, on a superlattice that is at least 11 Å across.", "The LO–TO splitting is from Born charges and ε∞ found by perturbation theory with r²SCAN.", "The optical frequencies at Γ are without the shift of the longitudinal modes.", "The sums over the modes are given whether or not the crystal survives to each temperature, and leave out anharmonicity and thermal expansion.", "An instability between the calculated wavevectors could be missed, as could a weak one to a uniform strain.", "The Debye temperature is that of a Debye spectrum with the same mean frequency, and can lie far from the usual one, which rests on the sound waves.", "Wavevectors q are in the reciprocal axes of the conventional cell.", "The values leave out spin–orbit coupling.", "The remaining notes are on the crystal's structure and ground state.", "The gap of an oxide of Zn, Cd, In or tetravalent Sn in r²SCAN is often half the real one."], "caution": "Some of these results are doubtful; see the notes after them.", "structure": {"cell": {"a": 5.591, "b": 5.7, "c": 9.703, "beta": 125.19}, "sites": [["La", "4e", 0.2607, 0.0494, 0.7495], ["Zn", "2a", 0, 0, 0], ["Pt", "2d", 0.5, 0, 0.5], ["O", "4e", 0.1648, 0.0213, 0.2525], ["O", "4e", 0.2553, 0.7037, 0.0464], ["O", "4e", 0.3462, 0.2106, 0.0475]], "relaxed_in": "r²SCAN", "starting_structure": "a calculated one from the Open Quantum Materials Database"}, "values": {"has_imaginary_modes": false, "highest_frequency_cm-1": 651, "optical_frequencies_at_gamma_cm-1": [77, 88, 94, 112, 115, 122, 124, 134, 134, 136, 139, 140, 151, 152, 154, 178, 181, 191, 192, 196, 204, 209, 216, 224, 235, 259, 267, 279, 280, 284, 295, 319, 321, 322, 351, 366, 366, 371, 374, 387, 388, 395, 431, 437, 443, 537, 539, 556, 556, 558, 569, 570, 574, 577, 605, 635, 638], "highest_longitudinal_frequency_at_gamma_cm-1": 639, "frequencies_at_zone_boundary_cm-1": {"q = (0, 0, 1/2)": [53, 53, 58, 58, 103, 103, 109, 109, 119, 119, 128, 128, 134, 134, 135, 135, 175, 175, 183, 183, 186, 186, 207, 207, 215, 215, 221, 221, 264, 264, 279, 279, 302, 302, 312, 312, 338, 338, 364, 364, 371, 371, 395, 395, 435, 435, 439, 439, 538, 538, 555, 555, 569, 569, 578, 578, 623, 623, 641, 641], "q = (1/2, 1/2, 1/2)": [61, 61, 78, 78, 94, 94, 101, 101, 108, 108, 122, 122, 134, 134, 142, 142, 151, 151, 182, 182, 194, 194, 204, 204, 207, 207, 224, 224, 276, 276, 286, 286, 311, 311, 322, 322, 330, 330, 365, 365, 378, 378, 394, 394, 431, 431, 442, 442, 546, 546, 557, 557, 574, 574, 574, 574, 603, 603, 636, 636], "q = (1/2, 1/2, 0)": [65, 65, 74, 74, 90, 90, 96, 96, 110, 110, 118, 118, 138, 138, 139, 139, 169, 169, 186, 186, 191, 191, 199, 199, 203, 203, 218, 218, 270, 270, 298, 298, 303, 303, 319, 319, 340, 340, 356, 356, 380, 380, 391, 391, 428, 428, 445, 445, 536, 536, 555, 555, 565, 565, 588, 588, 620, 620, 635, 635], "q = (1/2, 0, 1/2)": [69, 69, 75, 75, 89, 89, 109, 109, 113, 113, 132, 132, 135, 135, 144, 144, 154, 154, 181, 181, 192, 192, 196, 196, 217, 217, 220, 220, 256, 256, 274, 274, 309, 309, 318, 318, 329, 329, 364, 364, 374, 374, 392, 392, 438, 438, 455, 455, 504, 504, 562, 562, 578, 578, 592, 592, 620, 620, 643, 643], "q = (0, 1/2, 0)": [71, 71, 77, 77, 94, 94, 101, 101, 117, 117, 123, 123, 124, 124, 148, 148, 155, 155, 186, 186, 193, 193, 199, 199, 211, 211, 228, 228, 266, 266, 285, 285, 292, 292, 322, 322, 346, 346, 365, 365, 384, 384, 391, 391, 427, 427, 447, 447, 505, 505, 561, 561, 567, 567, 596, 596, 618, 618, 644, 644], "q = (0, 1/2, 1/2)": [73, 73, 73, 73, 84, 84, 92, 92, 114, 114, 126, 126, 142, 142, 160, 160, 167, 167, 176, 176, 185, 185, 198, 198, 204, 204, 231, 231, 260, 260, 293, 293, 300, 300, 326, 326, 339, 339, 367, 367, 374, 374, 394, 394, 442, 442, 443, 443, 501, 501, 505, 505, 594, 594, 603, 603, 624, 624, 649, 649], "q = (1/2, 0, 0)": [74, 78, 81, 86, 88, 90, 99, 101, 107, 114, 117, 119, 143, 145, 154, 162, 166, 166, 173, 175, 180, 182, 189, 194, 208, 218, 220, 225, 264, 265, 276, 280, 291, 293, 321, 326, 327, 334, 366, 368, 370, 370, 389, 392, 441, 445, 459, 467, 499, 501, 517, 519, 590, 591, 601, 602, 625, 628, 647, 650]}, "dispersion_cm-1": {"(ζ, 0, 0)": {"ζ = 0": [0, 0, 0, 77, 88, 94, 112, 116, 122, 124, 134, 136, 139, 140, 151, 152, 154, 160, 178, 181, 191, 196, 204, 209, 212, 216, 231, 235, 259, 267, 279, 284, 295, 298, 319, 322, 323, 351, 366, 366, 371, 374, 388, 389, 431, 437, 443, 452, 537, 539, 556, 558, 569, 570, 574, 577, 605, 635, 638, 638], "ζ = 1/4*": [30, 46, 78, 83, 88, 90, 104, 109, 118, 126, 129, 132, 132, 140, 140, 146, 154, 163, 176, 183, 190, 192, 204, 207, 213, 216, 222, 226, 260, 264, 270, 279, 302, 306, 315, 316, 324, 337, 367, 368, 380, 382, 383, 385, 434, 441, 449, 458, 516, 516, 533, 543, 583, 585, 587, 594, 617, 632, 638, 648], "ζ = 1/2": [74, 78, 81, 86, 88, 90, 99, 101, 107, 114, 117, 119, 143, 145, 154, 162, 166, 166, 173, 175, 180, 182, 189, 194, 208, 218, 220, 225, 264, 265, 276, 280, 291, 293, 321, 326, 327, 334, 366, 368, 370, 370, 389, 392, 441, 445, 459, 467, 499, 501, 517, 519, 590, 591, 601, 602, 625, 628, 647, 650]}, "(0, ζ, 0)": {"ζ = 0": [0, 0, 0, 77, 88, 94, 114, 115, 122, 124, 134, 134, 136, 139, 148, 152, 154, 160, 178, 191, 192, 193, 196, 209, 215, 223, 224, 235, 259, 267, 279, 280, 284, 295, 319, 321, 351, 366, 366, 371, 374, 376, 387, 392, 395, 437, 442, 443, 537, 556, 556, 558, 569, 570, 574, 574, 605, 634, 635, 638], "ζ = 1/4*": [39, 41, 60, 80, 90, 100, 106, 109, 118, 122, 127, 129, 132, 139, 143, 148, 151, 154, 186, 188, 190, 193, 197, 210, 214, 215, 222, 232, 265, 274, 275, 287, 291, 293, 311, 324, 350, 352, 366, 370, 374, 387, 387, 395, 405, 437, 445, 446, 522, 523, 549, 557, 568, 573, 589, 593, 608, 628, 638, 645], "ζ = 1/2": [71, 71, 77, 77, 94, 94, 101, 101, 117, 117, 123, 123, 124, 124, 148, 148, 155, 155, 186, 186, 193, 193, 199, 199, 211, 211, 228, 228, 266, 266, 285, 285, 292, 292, 322, 322, 346, 346, 365, 365, 384, 384, 391, 391, 427, 427, 447, 447, 505, 505, 561, 561, 567, 567, 596, 596, 618, 618, 644, 644]}, "(0, 0, ζ)": {"ζ = 0": [0, 0, 0, 77, 88, 94, 112, 117, 122, 124, 134, 136, 136, 140, 151, 152, 154, 160, 178, 181, 192, 196, 204, 206, 209, 216, 235, 237, 259, 267, 279, 281, 295, 301, 319, 322, 325, 351, 366, 366, 371, 374, 388, 395, 430, 431, 443, 443, 537, 539, 556, 558, 569, 570, 574, 577, 605, 635, 638, 638], "ζ = 1/4*": [27, 30, 57, 74, 79, 94, 111, 118, 124, 125, 129, 131, 134, 138, 144, 146, 163, 169, 175, 185, 188, 197, 204, 205, 211, 215, 227, 232, 260, 271, 272, 282, 297, 303, 315, 316, 331, 344, 367, 368, 370, 371, 391, 396, 432, 433, 441, 442, 538, 539, 555, 557, 569, 569, 576, 578, 612, 631, 637, 642], "ζ = 1/2": [53, 53, 58, 58, 103, 103, 109, 109, 119, 119, 128, 128, 134, 134, 135, 135, 175, 175, 183, 183, 186, 186, 207, 207, 215, 215, 221, 221, 264, 264, 279, 279, 302, 302, 312, 312, 338, 338, 364, 364, 371, 371, 395, 395, 435, 435, 439, 439, 538, 538, 555, 555, 569, 569, 578, 578, 623, 623, 641, 641]}}, "density_of_states": {"bin_width_cm-1": 40, "percent_of_modes": [0, 5, 11, 12, 9, 9, 4, 7, 5, 10, 3, 4, 2, 5, 6, 5, 2]}, "mean_frequency_cm-1": 301, "mean_frequency_by_element_cm-1": {"La": 130, "Zn": 182, "Pt": 192, "O": 396}, "debye_temperature_of_the_mean_frequency_K": 577, "widest_gap_cm-1": 32, "branch_groups": [{"branches": 28, "range_cm-1": [0, 237], "kinetic_energy_percent": {"La": 41, "O": 21, "Zn": 21, "Pt": 17}}, {"branches": 20, "range_cm-1": [256, 467], "kinetic_energy_percent": {"O": 93}}, {"branches": 12, "range_cm-1": [499, 651], "kinetic_energy_percent": {"O": 95}}], "zero_point_energy_meV_per_atom": 56.0, "vibrational_free_energy_meV_per_atom": {"50 K": 56, "100 K": 54, "200 K": 42, "298 K": 22, "600 K": -77, "1000 K": -266}, "vibrational_entropy_J_per_K_mol_atoms": {"50 K": 1.9, "100 K": 6.5, "200 K": 15.7, "298 K": 23.2, "600 K": 38.8, "1000 K": 51.1}, "isochoric_heat_capacity_J_per_K_mol_atoms": {"50 K": 4.0, "100 K": 9.8, "200 K": 17.0, "298 K": 20.4, "600 K": 23.6, "1000 K": 24.4}, "isochoric_specific_heat_at_298_K_J_per_g_K": 0.321, "mean_on_site_force_constant_N_per_m": {"La": 175, "Zn": 142, "Pt": 639, "O": 170}, "rms_displacement_along_one_axis_at_298_K_Å": null, "rms_displacement_along_one_axis_at_0_K_Å": null, "rms_displacement_by_axis_at_298_K_Å": null}, "ground_state": {"method": "r²SCAN", "program": "dft", "energy_above_hull_meV_per_atom": 0, "magnetic_order": "none"}, "notes_on_the_results": {"notes": ["No mode is imaginary at the wavevectors that were calculated. Between them the interpolation dips to 5i cm⁻¹ in a few modes, which is probably its own error.", "The zone's boundary is listed only where a wave doubles the cell. The softest mode there has 52% of its kinetic energy on La, 26% on Pt and 13% on O, and moves the atoms mostly along a. La moves furthest.", "The displacements are unsettled and may be far off, and the sums at 50 to 200 K are less sure than the rest, since they rest on the longest waves, which the interpolation makes too soft.", "The dispersion's lines are in the reciprocal axes of the conventional cell, and run from Γ up to the wave that doubles the primitive cell. A point with * is interpolated, which is least sure for the lowest branches, and can make a real mode imaginary. At ζ = 0 the longitudinal modes have their shift for that direction. Here the interpolation may well make the lowest modes too soft."]}, "run_times": {"this_property": ["r²SCAN single point, 145 runs: from 14 s (20 atoms, 128 k-points) to 83 s (40 atoms, 64 k-points) on 16 vCPUs (AMD EPYC), summing to 1.8 h.", "r²SCAN DFPT permittivity and Born charges with their ground state (20 atoms, 75 k-points, further k-points of its own for the field's response): 26 s on 16 vCPUs (AMD EPYC).", "phonopy, phonon spectrum and thermal properties from given force constants (20 atoms): 6 s on 4 vCPUs (AMD EPYC).", "phonopy, phonon density of states from given force constants (20 atoms): 3 s on 4 vCPUs (AMD EPYC).", "phonopy, phonon dispersion from given force constants (20 atoms): 2 s on 4 vCPUs (AMD EPYC).", "Together these used 29 vCPU-hours."]}}